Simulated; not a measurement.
{"formula": "Au2PtAl", "space_group": "P4mm", "property": "plasma frequency and Fermi velocity", "method": {"name": "r²SCAN", "program": "The DFT code and BoltzTraP2 26.3.1", "known_error": "In our tests on 28 metals, its plasma frequencies missed the measured ones by 13% in the median and were mostly too high, most of all in the magnets Fe and FeSn, at 1.7 and 2.6 times the measured."}, "notes": ["BoltzTraP2 interpolated the bands from 288 irreducible k-points. The sums over the Fermi surface are at 300 K, without spin–orbit coupling. The plasma frequency is Drude's, unscreened. All electrons are taken to have one mean free path λ, which isn't calculated. Correlations that make electrons heavier are left out."], "structure": {"cell": {"a": 2.94, "c": 7.42}, "sites": [["Au", "1a", 0, 0, 0], ["Au", "1b", 0.5, 0.5, 0.2839], ["Pt", "1a", 0, 0, 0.5637], ["Al", "1b", 0.5, 0.5, 0.7628]], "relaxed_in": "r²SCAN", "starting_structure": "a calculated one from the Alexandria database"}, "values": {"plasma_frequency_eV": 6.91, "rms_fermi_velocity_1e5_m_per_s": 10.3, "resistivity_times_mean_free_path_1e-16_ohm_m2": 11.2, "lowest_plasma_frequency_eV": 6.4, "highest_plasma_frequency_eV": 7.84, "resistivity_times_mean_free_path_along_best_axis_1e-16_ohm_m2": 9.56, "resistivity_times_mean_free_path_along_worst_axis_1e-16_ohm_m2": 12.2}, "ground_state": {"method": "r²SCAN", "program": "dft", "energy_above_hull_meV_per_atom": 114, "magnetic_order": "none"}, "notes_on_the_results": {"notes": ["The plasma frequency is 6.40 eV in the ab plane and 7.84 along c, with a root mean square of 6.91. On their own k-mesh, these sums have 0.28 states per eV and atom at the Fermi level.", "The resistivity times λ is 12.2 × 10⁻¹⁶ Ω m² in the ab plane and 9.56 along c, with a harmonic mean of 11.2.", "The remaining notes are on the crystal's structure and ground state.", "The crystal's relaxation began in space group Pmm2 with 4 atoms in the primitive cell, and ended within 0.03 Å of the higher symmetry of space group P4mm."]}, "run_times": {"this_property": ["r²SCAN single point with band energies, 3 runs (4 atoms, 726 k-points): from 13 s (bands at 126 k-points) to 23 s (bands at 320 k-points) on 4 vCPUs (Intel Xeon), summing to 50 s.", "BoltzTraP2, band interpolation and Boltzmann transport, 2 runs (4 atoms, 4 bands): 10 s (126 irreducible k-points) and 11 s (288 irreducible k-points) on 4 vCPUs (AMD EPYC).", "Together these used 4.7 vCPU-minutes."]}}